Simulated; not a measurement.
{"formula": "Ti8N5", "space_group": "P-4m2", "property": "surface energy and work function", "of": {"face": "(0 0 1)", "terminations": ["Ti, with 2 N at 0.13 Å beneath it as cut", "Ti2N, with Ti at 2.03 Å and N at 2.16 Å beneath it as cut"]}, "method": {"name": "r²SCAN on a slab", "program": "dft", "known_error": "In our r²SCAN tests, work functions were 0.2 eV too low on average and up to 0.7 (37 faces of 16 crystals), and five elements' mean surface energies within 21% of measurement; compounds' are untested."}, "notes": ["The surface stress is rough: in our test on one face of a metal, it went from 0.8 to 1.9 N/m with the mesh and the thickness.", "The cut breaks 45.8 Ti–Ti (2.85 to 3.13 Å) and 17.2 Ti–N (2.00 to 2.20 Å) bonds per nm², for the two new faces together.", "The slab's two sides differ, so its energy and stress are their means, and any pair of numbers is in the order of the terminations.", "The slab is bare and stoichiometric. A learned potential (PET-OMat) chose its cut and starting positions, from which r²SCAN relaxed it, with its middle held. A reconstruction may have been missed, and no other thickness was tried."], "values": {"mean_surface_energy_J_per_m2": 1.82, "work_function_eV": [2.82, 3.48], "mean_tensile_surface_stress_averaged_over_directions_N_per_m": 4.9, "outer_atoms_move_out_from_slab_middle_A": [{"Ti": -0.17}, {"Ti": -0.13, "N": 0.14}]}, "structure": {"cell": {"a": 4.181, "c": 8.579}, "sites": [["Ti", "2e", 0, 0, 0.2409], ["Ti", "2f", 0.5, 0.5, 0.256], ["Ti", "2g", 0, 0.5, 0.0156], ["Ti", "2g", 0, 0.5, 0.4854], ["N", "1a", 0, 0, 0], ["N", "1b", 0.5, 0.5, 0], ["N", "1c", 0.5, 0.5, 0.5], ["N", "2g", 0, 0.5, 0.2488]], "relaxed_in": "r²SCAN", "starting_structure": "a calculated one from the Materials Project", "slab": {"atoms": 26, "thickness_A": 17.2, "surface_cell": {"a": 4.18, "b": 4.18, "gamma": 90.0}}}, "ground_state": {"method": "r²SCAN", "program": "dft", "energy_above_hull_meV_per_atom": 44, "magnetic_order": "none"}, "run_times": {"this_property": ["The learned potential PET-OMat, first guess at the structure, which DFT may not use (13 atoms): 11 s on 4 vCPUs (AMD EPYC).", "The learned potential PET-OMat, screening and relaxations of candidate slabs, 3 runs (at most 112 atoms): from 38 s (1 face) to 2.8 min (12 faces) on 16 vCPUs, summing to 4.5 min.", "r²SCAN relaxation in a fixed cell (26 atoms, 81 k-points, cell with vacuum, 5 steps): 4 s on one H100 GPU.", "r²SCAN single point, 3 runs: from 27 s (13 atoms, 1,456 k-points) to 33 s (13 atoms, 1,352 k-points) on 16 vCPUs (AMD EPYC), summing to 91 s.", "r²SCAN relaxation in a fixed cell, 3 runs (39 atoms, cell with vacuum): from 75 s (36 k-points, 6 steps) to 2.3 min (36 k-points, 8 steps) on 16 vCPUs, summing to 4.9 min.", "r²SCAN single point, 3 runs (39 atoms, cell with vacuum): from 34 s (91 k-points) to 1.8 min (78 k-points) on 16 vCPUs, summing to 3.1 min.", "r²SCAN single point (13 atoms, 1,404 k-points): 2.0 min on 4 vCPUs (Intel Xeon 6975P-C).", "Together these used 3.9 vCPU-hours and 4 s of an H100.", "These runs were for 4 cuts of its faces together."]}}